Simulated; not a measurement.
{"formula": "PdAl", "space_group": "P2_13", "property": "Raman spectrum", "method": {"name": "harmonic modes at Γ, from force constants by perturbation theory in r²SCAN", "program": "Our DFT code, with our own scripts for the modes and their symmetries", "known_error": "In our tests on 8 metals, half of 23 measured Raman lines were met within 2.1%, but three were 13 to 15% off."}, "notes": ["The lines' areas aren't calculated.", "The k-points can move a metal's low modes far: in our tests a denser mesh raised one by half in one metal, and made a large imaginary one real in another."], "caution": "Some of these results are doubtful; see the notes after them.", "values": {"lines_allowed_by_symmetry": 9, "strongest_line_cm-1": null, "strongest_line_percent_of_area": null, "strongest_line_efficiency_1e-9_per_cm_per_sr": null, "total_efficiency_1e-9_per_cm_per_sr": null, "lines": [{"frequency_cm-1": 132, "symmetry": "A", "kinetic_energy_and_motion": "Pd 100%"}, {"frequency_cm-1": 133, "symmetry": "E", "kinetic_energy_and_motion": "Pd 88%"}, {"frequency_cm-1": 139, "symmetry": "T", "kinetic_energy_and_motion": "Pd 87%"}, {"frequency_cm-1": 152, "symmetry": "T", "kinetic_energy_and_motion": "Pd 93%"}, {"frequency_cm-1": 243, "symmetry": "T", "kinetic_energy_and_motion": "Al 78%, Pd 22%"}, {"frequency_cm-1": 244, "symmetry": "E", "kinetic_energy_and_motion": "Al 88%"}, {"frequency_cm-1": 278, "symmetry": "T", "kinetic_energy_and_motion": "Al 91%"}, {"frequency_cm-1": 301, "symmetry": "A", "kinetic_energy_and_motion": "Al 100%"}, {"frequency_cm-1": 340, "symmetry": "T", "kinetic_energy_and_motion": "Al 91%"}], "optical_modes_by_where_symmetry_allows_them": {"Raman": "2A + 2E", "Raman and infrared": "5T"}}, "structure": {"cell": {"a": 4.865}, "sites": [["Pd", "4a", 0.1023, 0.1023, 0.1023], ["Al", "4a", 0.4056, 0.4056, 0.4056]], "relaxed_in": "r²SCAN", "starting_structure": "a calculated one from the Materials Project"}, "ground_state": {"method": "r²SCAN", "program": "our DFT code", "energy_above_hull_meV_per_atom": 0, "magnetic_order": "none"}, "notes_on_the_results": {"notes": ["In r²SCAN the crystal has no gap, so any laser would be in resonance.", "A separate calculation of its harmonic spectrum, by frozen waves, found no imaginary mode at its own wavevectors.", "The remaining notes are on the crystal's structure and ground state.", "Only estimates put some other structures of this formula higher, so one may still be lower. They rest partly on a stored DFT result in VASP's r²SCAN+rVV10, shifted by a fit to the scale of our DFT code's r²SCAN, and partly on a structure that a learned potential relaxed, and DFT didn't."]}, "run_times": {"this_property": ["Our DFT code, r²SCAN DFPT Γ-point phonons with their ground state (8 atoms, 686 k-points): 2.1 min on 16 vCPUs (AMD EPYC)."]}}